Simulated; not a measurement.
{"formula": "C14H16Cl2N4O4", "space_group": "C2/c", "property": "effective masses", "method": {"name": "r²SCAN+rVV10 without spin–orbit coupling or phonons, as the bare bands' conductivity masses, averaged over each edge's carriers at 300 K", "program": "The DFT code and BoltzTraP2 26.3.1"}, "notes": ["A carrier's mass is the harmonic mean over directions.", "The distance to the next band is the least at one k-point, among the states within 0.1 eV of the edge.", "A density-of-states mass gives the effective density of states at 300 K, and can lie under the conductivity mass where a band isn't parabolic.", "Values are capped at 50 mₑ. A heavier mass is only rough, and the interpolation's noise can make it far too light.", "Coordinates of k are in the reciprocal axes of the conventional cell.", "The remaining notes are on the crystal's structure and ground state.", "In a crystal of molecules, the gap in r²SCAN+rVV10 was typically 35 to 45% narrower than by G₀W₀ in our tests."], "structure": {"cell": {"a": 21.299, "b": 4.828, "c": 17.74, "beta": 121.92}, "sites": [["C", "8f", 0.0023, 0.0114, 0.2096], ["C", "8f", 0.0627, 0.2211, 0.6511], ["C", "8f", 0.0943, 0.4276, 0.5156], ["C", "8f", 0.1155, 0.4563, 0.9607], ["C", "8f", 0.1253, 0.4705, 0.1022], ["C", "8f", 0.1655, 0.2407, 0.9904], ["C", "8f", 0.1764, 0.255, 0.1293], ["H", "8f", 0.0301, 0.2001, 0.2088], ["H", "8f", 0.0526, 0.0012, 0.3506], ["H", "8f", 0.0542, 0.2608, 0.4919], ["H", "8f", 0.0932, 0.4678, 0.3939], ["H", "8f", 0.1293, 0.4495, 0.221], ["H", "8f", 0.183, 0.1355, 0.9505], ["H", "8f", 0.2027, 0.1648, 0.1952], ["H", "8f", 0.2333, -0.0118, 0.0982], ["O", "8f", 0.0411, 0.0466, 0.5934], ["O", "8f", 0.0448, 0.226, 0.7133], ["N", "8f", 0.1077, 0.4396, 0.6628], ["N", "8f", 0.1937, 0.1484, 0.0735], ["Cl", "8f", 0.1884, 0.2042, 0.3392]], "relaxed_in": "r²SCAN+rVV10", "starting_structure": "a measured one from the Crystallography Open Database"}, "values": {"electron_mass_mₑ": 6.5, "electron_masses_by_direction_mₑ": {"along b": 2.8, "along a": 9.8, "normal to the ab plane": "over 50"}, "electron_density_of_states_mass_mₑ": 6.8, "effective_density_of_conduction_states_at_300_K_per_cm3": 4.4e+20, "conduction_bottom_at": "zone-boundary point k = (0.5, 0.5, 0)", "distance_to_the_next_conduction_band_eV": 0.0, "hole_mass_mₑ": 18, "hole_masses_by_direction_mₑ": {"along b": 12, "at 8° from a": 16, "at 8° from the normal to the ab plane": "over 50"}, "hole_density_of_states_mass_mₑ": 13, "effective_density_of_valence_states_at_300_K_per_cm3": 1.2e+21, "valence_top_at": "near k = (1, 0.2, 0)", "distance_to_the_next_valence_band_eV": 0.0}, "ground_state": {"method": "r²SCAN+rVV10", "program": "dft", "energy_above_hull_meV_per_atom": 211, "magnetic_order": "none"}, "notes_on_the_results": {"notes": ["Electrons, whose edge lies at the zone-boundary point k = (0.5, 0.5, 0): 2.82 mₑ along b, 9.83 along a and 240 normal to the ab plane, with a harmonic mean of 6.52. Their density-of-states mass, with all bands and valleys, is 6.79 mₑ. At the edge's own wavevector, the next band lies 0.06 eV higher. Among the states within 0.1 eV of the edge, that vertical distance falls to zero.", "Holes, whose edge lies at a point near k = (1, 0.2, 0): 12.2 mₑ along b, 16.4 at 8° from a and 52 at 8° from the normal to the ab plane, with a harmonic mean of 18.4. Their density-of-states mass, with all bands and valleys, is 12.9 mₑ. At the edge's own wavevector, the next band lies 0.03 eV lower. Among the states within 0.1 eV of the edge, that vertical distance falls to zero.", "The remaining notes are on the crystal's structure and ground state.", "Its volume ends 5% smaller than in the measured structure from which it began. The calculation leaves out thermal and zero-point expansion."], "on_the_method": {"known_error": "We have no test on crystals of molecules or on bands as narrow as its electrons' and holes', whose masses depend strongly on the functional, and whose real carriers often hop as small polarons."}}, "run_times": {"this_property": ["r²SCAN+rVV10 single point with band energies, 6 runs (80 atoms, 24 k-points): from 11 s (bands at 1 k-point) to 1.7 min (bands at 320 k-points) on 16 vCPUs (Intel Xeon), summing to 5.0 min.", "BoltzTraP2, band interpolation and Boltzmann transport (80 atoms, 9 bands, 158 irreducible k-points): 4 s on 4 vCPUs (AMD EPYC).", "Together these used 80 vCPU-minutes."]}}